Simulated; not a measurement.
{"formula": "K3MnCr2S6", "space_group": "C2/m", "property": "magnetic ground state among collinear orders", "method": {"name": "r²SCAN", "program": "dft", "known_error": "On insulators without a U in our tests, it told rightly whether a magnet has a net moment or is an antiferromagnet in 124 of 135, missed measured ordered moments by 0.4 μB on average, and gave an order to 9 of 22 that really have none. Its competing phases and elements may have used any of our builds. Put on one zero, their energies agreed within 0.13 meV per atom in nine of ten, but about one magnetic run in fifty ended in another state."}, "notes": ["The moments are spins alone, and a site's is that within a sphere whose radius is about 0.4 of its atom's shortest bond.", "A label such as S1 counts that element's sites, in the structure's order."], "caution": "Some of these results are doubtful; see the notes after them.", "values": {"magnetic_order": "ferromagnetic", "kind_of_order_is_decided_in_this_method": false, "net_moment_μB_per_formula_unit": 10.0, "magnetisation_T": 0.47, "site_moments_μB": {"Mn": 3.8, "Cr": 2.82, "S1": -0.11, "S2": -0.04}, "list_of_orders": [{"order": "spins opposed in none of the Cr–Cr pairs at 3.63 Å and all of the Mn–Mn pairs at 7.39 Å", "energy_meV_per_magnetic_atom": -0.1}, {"order": "parallel spins", "energy_meV_per_magnetic_atom": 0}, {"order": "spins opposed in half of the Cr–Cr pairs at 3.63 Å and half of the Mn–Mn pairs at 7.39 Å", "energy_meV_per_magnetic_atom": 2.7}, {"order": "spins opposed in all of the Cr–Cr pairs at 3.63 Å and all of the Mn–Mn pairs at 7.39 Å", "energy_meV_per_magnetic_atom": 12.3}, {"order": "Cr opposed to Mn", "energy_meV_per_magnetic_atom": 28}]}, "structure": {"cell": {"a": 6.295, "b": 11.105, "c": 7.392, "beta": 106.09}, "sites": [["K", "2a", 0, 0, 0], ["K", "4g", 0, 0.337, 0], ["Mn", "2d", 0, 0.5, 0.5], ["Cr", "4h", 0, 0.1687, 0.5], ["S", "4i", 0.2274, 0, 0.6711], ["S", "8j", 0.2314, 0.3278, 0.6834]], "relaxed_in": "r²SCAN", "starting_structure": "a calculated one from the Alexandria database"}, "ground_state": {"method": "r²SCAN", "program": "dft", "energy_above_hull_meV_per_atom": 38}, "notes_on_the_results": {"notes": ["By their coarse meshes of k-points, the list's energies can be several meV off.", "The magnetic order is undecided, since the lowest states are too close to rank with confidence. One of them has opposed spins and no net moment, and the values are for another.", "No state is clearly lower than this one, of those found from 15 collinear starts. The list's distances and energies, per Mn or Cr atom, are from rougher runs with fewer k-points, on the structure relaxed from parallel spins. With the full k-points, and relaxed only where that promised a gain, the best other state lies 0.1 meV per Mn or Cr atom lower. That is so slight that parallel spins are shown by convention. The gap depends on the order: in r²SCAN and on the same k-points, another state, with opposed spins and no net moment, has a gap that is 0.14 eV wider. The list leaves out further states, from +12.2 up.", "Calculated moments can open a gap as narrow as this crystal's in one that is really a metal, as r²SCAN's do in TaSe₂, though a real gap may also be wider."]}}